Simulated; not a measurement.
{"material": "amorphous SiO₂/largely crystalline HfO₂ with an oxide layer of 50% Ca and 50% Y", "family": "dipole layers between amorphous silica and largely crystalline hafnia", "design": {"dopant": "Ca", "codopant": "Y", "share": 50}, "added_cations_1e14_per_cm2": {"Ca": 3.63, "Y": 3.63}, "method": "Learned potentials made this structure. NEP89 quenched the two films, and PET-MAD relaxed them, and then, with every mass set to 25 u, melted the middle of the stack at 5000 K, held it at 3200 K for 4.5 ps, cooled it to 1400 K in 9 ps and then to 100 K, and relaxed it. r²SCAN at 500 eV (PAW, Γ point, dipole correction) then relaxed it for up to 12 steps, towards 0.12 eV/Å. Atoms tagged 0 stayed where the potentials put them, and those tagged 2 moved as one body. The undoped stacks' and crystalline oxides' values were calculated beforehand in the DFT code, with the same PAW files. A threshold shift is the vacuum step of a blank, which is the same stack with a layer of HfO₂, less this stack's.", "check_against_measurements": "This method missed its check: for six elements, differences between mean shifts were 0.32 V off, where 0.25 was allowed and predicting no change gives 0.44. That supports a large change's direction, and not its size. The other quantities are unchecked. No measured shift was compared for Ca. Measured with Y alone, in other stacks: −0.14 V for 0.1 nm of its oxide, and −0.22 V for 0.7 nm (Zheng et al., IEEE Transactions on Electron Devices, 2022).", "limits": "There is no silicon channel, gate metal or fixed charge, and the layer was put at the interface by hand. The potentials have no explicit long-range electrostatics. PET-MAD's energies favour large dipoles more than r²SCAN's do, so it probably exaggerates differences between layers. The slab's free faces can set its gap. The melt's height is fixed by an assumed volume for each oxide, which the added thickness mostly repeats.", "note": "This is one small glass. Its step scatters from glass to glass by 0.6 to 1.2 V, depending on the layer, so only the mean of many is a prediction. A state's shares are as the DFT code divides it among the atoms, and another division would give other shares.", "zero_of_the_shifts": "The blank only adds HfO₂ to HfO₂, which should shift nothing, yet its vacuum step lies 0.26 ± 0.05 V from that of the stack with no layer, for an unknown cause. So the zero of these shifts is unsure by about that much, and those from the blank were mostly more negative than the measured ones.", "threshold_shift_of_all_cells_V": {"mean": -0.735, "standard_error": 0.08, "cells": 128, "mean_from_the_stack_with_no_layer": -0.47}, "r2SCAN": {"vacuum_step_hafnia_less_silica_eV": -0.098, "slab_gap_eV": 3.868, "highest_filled_state_shares": {"O": 0.95, "Si": 0.0, "Hf": 0.04, "Y": 0.0, "Ca": 0.0}, "lowest_empty_state_shares": {"O": 0.64, "Si": 0.21, "Hf": 0.01, "Y": 0.02, "Ca": 0.12}, "threshold_shift_V": -1.83, "largest_force_left_eV_per_angstrom": 0.064, "dopants": {"Ca": {"effective_coordination_number": 4.44, "oxygen_bond_angstrom": 2.349, "share_of_its_oxygens_on_Si": 0.89, "share_of_its_oxygens_on_Hf": 0.28}, "Y": {"effective_coordination_number": 5.51, "oxygen_bond_angstrom": 2.265, "share_of_its_oxygens_on_Si": 0.47, "share_of_its_oxygens_on_Hf": 0.63}}, "Si_O_Si_bridges": 38, "oxygens_on_one_Si": 20, "O_O_bonds": 0}, "structure_from_the_learned_potentials": {"cell_angstrom": [10.5, 10.5, 29.0], "elements": "O O O O Si O O Si Si Si O O Si O O O O Si Si O O O O O Si Si O Si O O O O O Si Si Si O Si Si Si Si O O O O O O Si O O O O O O O O O O Si Si Si O O Si O O Si O O O Si O O O O O Hf O O Hf O O O O Hf O O O O O O O Hf O Hf O Hf O O Hf O O Hf Hf Hf Hf O Hf Hf O O Hf O O Hf O O O O O O Hf Hf O Hf O O O O O Hf Hf Hf O O Hf O Hf O O Hf O O O Y O O O O Ca O O O Y Ca Ca O O Y Ca Y O", "tags": "101101000001100010010001011001010111111110001101100101011110111010010001211112222122122111112211122211121112211212122121211121121212222212211222111111111111111111", "positions_angstrom": [[2.684, 5.746, 10.527], [8.428, 9.501, 7.545], [1.548, 2.43, 9.57], [0.795, 5.913, 17.296], [6.46, 1.243, 6.069], [0.851, 0.306, 14.603], [7.334, 5.438, 5.786], [0.918, 10.482, 6.583], [5.293, 10.36, 8.314], [8.407, 6.592, 6.244], [3.147, 2.494, 6.152], [8.395, 4.472, 11.274], [8.849, 8.602, 10.997], [2.041, 4.934, 6.122], [6.105, 4.55, 8.036], [6.341, 0.931, 7.661], [5.039, 10.411, 9.886], [0.314, 2.493, 8.396], [7.405, 8.448, 8.241], [2.297, 9.883, 9.878], [0.814, 1.424, 7.306], [8.409, 8.034, 5.414], [5.873, 8.886, 7.852], [5.271, 5.281, 10.172], [0.693, 5.272, 6.99], [7.192, 7.438, 15.959], [3.988, 7.97, 16.32], [3.574, 0.929, 6.197], [9.287, 2.164, 8.789], [4.317, 2.893, 10.046], [3.861, 0.274, 7.673], [3.234, 1.077, 11.402], [2.281, 0.068, 5.685], [0.942, 9.154, 9.416], [5.964, 4.991, 14.755], [1.528, 4.234, 13.084], [6.76, 3.599, 14.528], [1.371, 6.165, 9.797], [9.668, 5.413, 11.524], [7.458, 0.874, 16.404], [3.631, 10.122, 10.768], [7.872, 6.982, 7.736], [10.147, 10.115, 5.634], [5.003, 0.852, 5.399], [9.148, 7.018, 11.46], [1.09, 7.72, 10.113], [0.218, 3.897, 7.655], [4.625, 8.488, 14.904], [7.146, 5.928, 15.4], [9.927, 5.966, 6.219], [1.153, 6.205, 8.218], [6.82, 1.136, 14.919], [7.592, 0.254, 5.408], [8.958, 2.292, 13.772], [3.555, 4.084, 8.163], [8.345, 9.406, 12.28], [4.8, 4.858, 15.957], [3.729, 7.533, 13.99], [2.805, 2.487, 10.651], [6.264, 4.364, 6.404], [7.322, 2.287, 13.823], [9.982, 9.504, 10.17], [0.088, 5.256, 10.218], [4.898, 4.13, 9.076], [0.072, 4.98, 12.779], [6.743, 2.852, 5.954], [3.355, 4.049, 6.537], [2.184, 3.364, 11.883], [0.94, 9.397, 7.787], [4.732, 4.597, 5.848], [8.635, 9.6, 5.936], [7.618, 8.328, 9.857], [4.602, 9.564, 21.786], [6.355, 0.069, 17.254], [8.868, 9.414, 18.167], [3.28, 6.015, 17.813], [10.462, 1.955, 15.055], [7.37, 0.818, 23.545], [2.072, 9.562, 21.58], [0.83, 2.565, 23.168], [7.37, 7.82, 23.557], [7.987, 2.003, 17.543], [7.37, 4.313, 23.552], [4.927, 4.318, 23.594], [4.675, 0.678, 18.498], [4.927, 7.812, 23.597], [4.606, 2.567, 21.781], [8.124, 7.858, 20.06], [6.16, 0.9, 19.89], [8.5, 4.272, 19.931], [6.879, 4.423, 18.149], [3.291, 9.617, 17.996], [6.075, 2.565, 23.174], [9.849, 9.564, 21.788], [4.849, 4.543, 18.038], [8.909, 6.352, 18.026], [7.162, 2.593, 19.399], [4.928, 0.817, 23.597], [7.321, 6.073, 21.596], [6.074, 9.564, 23.178], [2.52, 5.4, 13.539], [3.183, 7.762, 19.896], [9.822, 0.692, 18.121], [0.825, 6.065, 23.17], [2.117, 2.501, 19.381], [1.867, 9.524, 19.434], [0.796, 0.896, 19.516], [3.487, 7.815, 22.065], [6.07, 6.066, 23.178], [0.841, 4.156, 19.298], [6.264, 8.348, 14.87], [8.734, 7.816, 22.079], [3.36, 4.257, 19.769], [7.32, 9.566, 21.592], [7.438, 6.078, 19.375], [4.604, 6.067, 21.778], [10.182, 4.319, 23.599], [5.288, 2.651, 18.537], [2.124, 7.818, 23.544], [8.988, 0.408, 15.97], [9.85, 6.068, 21.784], [1.89, 5.959, 19.284], [7.347, 9.667, 19.486], [3.301, 0.765, 20.024], [3.49, 4.316, 22.062], [5.473, 5.514, 13.341], [3.027, 1.886, 17.743], [2.077, 2.567, 21.58], [6.518, 7.526, 17.428], [2.124, 4.312, 23.537], [4.561, 7.764, 18.289], [3.492, 0.815, 22.063], [8.738, 4.317, 22.077], [10.183, 0.816, 23.597], [9.853, 2.569, 21.785], [0.829, 9.562, 23.169], [0.766, 7.757, 19.202], [8.74, 0.816, 22.074], [2.123, 0.813, 23.533], [5.408, 6.128, 19.236], [10.225, 7.808, 17.354], [2.074, 6.071, 21.584], [10.181, 7.813, 23.601], [7.326, 2.571, 21.59], [9.745, 4.377, 17.867], [6.808, 1.771, 12.397], [8.624, 0.95, 19.84], [1.042, 8.024, 15.667], [5.443, 9.192, 19.262], [8.529, 2.218, 10.884], [4.159, 8.959, 11.728], [4.234, 10.028, 14.703], [1.206, 3.312, 14.375], [2.294, 9.862, 15.94], [5.927, 10.254, 12.932], [7.321, 5.789, 9.854], [0.052, 2.388, 17.025], [8.719, 7.959, 15.83], [4.01, 6.43, 12.084], [9.645, 9.272, 14.303], [2.551, 6.298, 15.598], [0.749, 9.784, 17.583]]}, "structure_after_r2SCAN": {"cell_angstrom": [10.5, 10.5, 29.0], "elements": "O O O O Si O O Si Si Si O O Si O O O O Si Si O O O O O Si Si O Si O O O O O Si Si Si O Si Si Si Si O O O O O O Si O O O O O O O O O O Si Si Si O O Si O O Si O O O Si O O O O O Hf O O Hf O O O O Hf O O O O O O O Hf O Hf O Hf O O Hf O O Hf Hf Hf Hf O Hf Hf O O Hf O O Hf O O O O O O Hf Hf O Hf O O O O O Hf Hf Hf O O Hf O Hf O O Hf O O O Y O O O O Ca O O O Y Ca Ca O O Y Ca Y O", "tags": "101101000001100010010001011001010111111110001101100101011110111010010001211112222122122111112211122211121112211212122121211121121212222212211222111111111111111111", "positions_angstrom": [[2.7, 5.664, 10.478], [8.428, 9.501, 7.545], [1.54, 2.426, 9.56], [1.106, 5.957, 17.028], [6.46, 1.243, 6.069], [1.139, 0.38, 14.339], [7.334, 5.438, 5.786], [0.918, 10.482, 6.583], [5.293, 10.36, 8.314], [8.407, 6.592, 6.244], [3.147, 2.494, 6.152], [8.466, 4.51, 11.354], [8.889, 8.632, 10.958], [2.041, 4.934, 6.122], [6.105, 4.55, 8.036], [6.341, 0.931, 7.661], [5.07, 10.477, 9.881], [0.314, 2.493, 8.396], [7.405, 8.448, 8.241], [2.335, 9.902, 9.834], [0.814, 1.424, 7.306], [8.409, 8.034, 5.414], [5.873, 8.886, 7.852], [5.289, 5.3, 10.136], [0.693, 5.272, 6.99], [7.479, 7.447, 15.673], [4.274, 7.993, 16.106], [3.574, 0.929, 6.197], [9.287, 2.164, 8.789], [4.307, 2.916, 10.058], [3.861, 0.274, 7.673], [3.225, 1.078, 11.386], [2.281, 0.068, 5.685], [0.993, 9.142, 9.402], [6.217, 5.034, 14.487], [1.614, 4.321, 13.04], [6.957, 3.607, 14.307], [1.392, 6.153, 9.79], [9.719, 5.479, 11.55], [7.731, 0.836, 16.152], [3.657, 10.141, 10.742], [7.872, 6.982, 7.736], [10.147, 10.115, 5.634], [5.003, 0.852, 5.399], [9.187, 7.072, 11.446], [1.186, 7.72, 10.124], [0.218, 3.897, 7.655], [4.885, 8.49, 14.686], [7.442, 5.946, 15.083], [9.927, 5.966, 6.219], [1.153, 6.205, 8.218], [7.058, 1.137, 14.692], [7.592, 0.254, 5.408], [9.156, 2.302, 13.493], [3.555, 4.084, 8.163], [8.431, 9.477, 12.221], [5.075, 4.923, 15.696], [3.95, 7.54, 13.813], [2.796, 2.489, 10.642], [6.264, 4.364, 6.404], [7.511, 2.299, 13.608], [10.029, 9.487, 10.119], [0.078, 5.286, 10.205], [4.898, 4.13, 9.076], [0.21, 5.17, 12.77], [6.743, 2.852, 5.954], [3.355, 4.049, 6.537], [2.115, 3.332, 11.86], [0.94, 9.397, 7.787], [4.732, 4.597, 5.848], [8.635, 9.6, 5.936], [7.631, 8.345, 9.855], [4.919, 9.57, 21.506], [6.632, 0.011, 16.976], [9.163, 9.42, 17.88], [3.586, 6.02, 17.578], [10.638, 1.936, 14.831], [7.688, 0.824, 23.265], [2.39, 9.568, 21.299], [1.148, 2.57, 22.888], [7.687, 7.826, 23.277], [8.242, 1.962, 17.274], [7.687, 4.319, 23.271], [5.244, 4.324, 23.314], [4.985, 0.684, 18.223], [5.244, 7.818, 23.316], [4.923, 2.572, 21.5], [8.441, 7.856, 19.774], [6.473, 0.905, 19.602], [8.828, 4.276, 19.638], [7.186, 4.424, 17.867], [3.598, 9.633, 17.742], [6.392, 2.571, 22.894], [10.166, 9.57, 21.508], [5.16, 4.555, 17.773], [9.215, 6.357, 17.743], [7.463, 2.602, 19.124], [5.245, 0.823, 23.316], [7.638, 6.079, 21.316], [6.391, 9.57, 22.897], [2.725, 5.402, 13.397], [3.494, 7.767, 19.63], [10.132, 0.694, 17.888], [1.142, 6.071, 22.89], [2.433, 2.508, 19.107], [2.183, 9.542, 19.173], [1.108, 0.911, 19.266], [3.804, 7.82, 21.785], [6.387, 6.071, 22.897], [1.172, 4.171, 19.014], [6.517, 8.345, 14.608], [9.051, 7.822, 21.799], [3.683, 4.256, 19.497], [7.637, 9.572, 21.312], [7.755, 6.071, 19.105], [4.921, 6.072, 21.497], [10.5, 4.324, 23.318], [5.577, 2.658, 18.27], [2.441, 7.824, 23.263], [9.258, 0.397, 15.677], [10.167, 6.074, 21.504], [2.206, 5.979, 19.047], [7.65, 9.663, 19.222], [3.62, 0.783, 19.743], [3.807, 4.322, 21.782], [5.717, 5.567, 13.076], [3.303, 1.867, 17.448], [2.394, 2.573, 21.299], [6.817, 7.514, 17.146], [2.441, 4.317, 23.256], [4.883, 7.768, 18.045], [3.809, 0.821, 21.782], [9.055, 4.323, 21.797], [10.5, 0.822, 23.317], [10.17, 2.574, 21.504], [1.146, 9.568, 22.889], [1.08, 7.771, 18.943], [9.058, 0.822, 21.794], [2.44, 0.818, 23.253], [5.729, 6.128, 18.977], [10.513, 7.833, 17.106], [2.391, 6.077, 21.304], [10.498, 7.819, 23.321], [7.643, 2.576, 21.31], [10.091, 4.405, 17.586], [6.96, 1.791, 12.194], [8.932, 0.955, 19.569], [1.311, 8.098, 15.412], [5.754, 9.188, 19.02], [8.787, 2.257, 10.927], [4.203, 8.93, 11.612], [4.513, 10.035, 14.466], [1.271, 3.481, 14.373], [2.588, 9.938, 15.701], [6.157, 10.254, 12.738], [7.357, 5.773, 9.927], [0.304, 2.362, 16.793], [9.004, 7.969, 15.556], [4.129, 6.449, 11.93], [10.017, 9.228, 14.073], [2.813, 6.326, 15.427], [1.051, 9.803, 17.342]]}, "run_times": ["melt and quench of 2 cells with the learned potential PET-MAD, 64 runs (162 atoms): 2,284 to 5,014 s each on 4 vCPUs (AMD EPYC, Intel Xeon).", "r²SCAN relaxation, 128 runs (162 atoms): 101 to 951 s each on 16 vCPUs (AMD EPYC, Intel Xeon).", "HSE06 single point, 4 runs (162 atoms): 421 to 576 s each on 16 vCPUs (AMD EPYC)."]}